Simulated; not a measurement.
{"formula": "Co5Al4Si", "space_group": "P4/mmm", "property": "a calculation that gave no result", "of": {"calculation": "quasi-harmonic phonons", "settings": {"functional": "r2SCAN", "axes": true}}, "method": {"name": "quasi-harmonic phonons, for the crystal as relaxed in r²SCAN", "program": "dft"}, "notes": ["The remaining notes are on the crystal's structure and ground state.", "r²SCAN puts the magnetic metals Cr, Fe and Co too low in energy beside many of their compounds, so one that has been made can seem unstable, most of all where that element is among its competing phases.", "r²SCAN can give a metal moments that are too large, or that the real one lacks, and can choose the wrong order."], "caution": "Some of these results are doubtful; see the notes after them.", "structure": {"cell": {"a": 2.806, "c": 14.143}, "sites": [["Co", "1a", 0, 0, 0], ["Co", "2g", 0, 0, 0.202], ["Co", "2g", 0, 0, 0.4081], ["Al", "2h", 0.5, 0.5, 0.1015], ["Al", "2h", 0.5, 0.5, 0.3022], ["Si", "1d", 0.5, 0.5, 0.5]], "relaxed_in": "r²SCAN", "starting_structure": "a calculated one from the Alexandria database"}, "ground_state": {"method": "r²SCAN", "program": "dft", "energy_above_hull_meV_per_atom": 15, "magnetic_order": "ferromagnetic", "kind_of_order_is_decided_in_this_method": false}, "notes_on_the_results": {"notes": ["The expansion isn't settled, since in at least one of its runs a moment ended 0.3 μB from its value in the relaxed crystal, because either the moments are delicate or that run settled in another magnetic state.", "The remaining notes are on the crystal's structure and ground state.", "The magnetic order is undecided, since the lowest states are too close to rank with confidence."]}, "run_times": {"this_calculation": ["The learned potential PET-OMat, relaxation, and quasi-harmonic phonons in supercells (10-atom unit cell): 2.2 min on 4 vCPUs (AMD EPYC).", "r²SCAN single point, 14 runs (10 atoms, 512 k-points, spin-polarised): 23 to 53 s each on 4 vCPUs, summing to 8.7 min.", "r²SCAN single point, 4 runs (10 atoms, 512 k-points, spin-polarised): 62 to 76 s each on 4 vCPUs (Intel Xeon), summing to 4.6 min.", "r²SCAN single point, 39 runs (40 atoms, 72 k-points, spin-polarised): 2.3 to 19 min each on 16 vCPUs, summing to 4.2 h.", "Together these used 68 vCPU-hours."]}}